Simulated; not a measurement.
{"step": "Al(N(CH3)2)2(Cp)* → Al(N(CH3)2)2* + (Cp)*", "abbreviations": {"Cp": "cyclopentadienyl, C5H5"}, "face": "RuAl(110)", "about": "Part of a network of reactions for the thermal atomic layer deposition of RuAl on itself. The slab was cut from the crystal at rev-vdW-DF2's lattice (a = 2.993 Å), and is 6.3 Å thick, with its lowest 50% of atoms held and Al and Ru outermost. In rev-vdW-DF2 its surface energy is 42% above that of the lowest face that was tried, (100), at chemical potentials midway between those of the film's equilibria with its two neighbouring solids. In rev-vdW-DF2's tests of this slab with Cl, CO and an adatom, a finer k-mesh than the energies' moved an energy of adsorption by up to 0.007 eV (0.4%), a wider cell (where the site was the same) by 0.01 eV (0.6%), and more held layers by 0.05 eV (2.7%), where the percentages are of those energies' mean size. The clean slab has no moment in rev-vdW-DF2, but r²SCAN+rVV10 has a magnetic state that is 1 meV an atom lower, which isn't used.", "method": "Plane-wave PAW DFT in our DFT code. rev-vdW-DF2 made the structures and vibrations, from starts that learned potentials proposed, and r²SCAN+rVV10, optB88-vdW and RPBE are single points on those structures. optB88-vdW is close kin to rev-vdW-DF2, so their agreement shows little, and RPBE has no dispersion, so it binds large fragments too weakly. A star marks what is adsorbed. Each fragment is alone in its cell on a clean face, where a film that grows is crowded and rough. Energies are electronic, with no zero-point energy unless they say so. The slab is Al56Ru56, with its lowest 56 atoms held, in a cell of 1.77 nm² by 25 Å, with a dipole correction. Its k-mesh is 2×2 shifted for structures and 3×3 shifted for energies, which are extrapolated from a Gaussian smearing of 0.2 eV. Each energy had a search for lower electronic states. rev-vdW-DF2's also tested for a magnet, and the other methods have spin only where it found one. Wavenumbers are with the slab held still, so by the reduced mass the stretch of a bond to one of its atoms is too low, by up to about half where that atom is much the lighter. Reactants and products are each at their lowest found, and apart, from runs that aren't among those timed here. Free molecules and solids were relaxed in rev-vdW-DF2 too, in cells and meshes of their own, and each method has one cutoff for them and the slab. Atoms count as bonded within 1.22 times the sum of their covalent radii plus 0.1 Å, and hollows of different stacking aren't told apart.", "search": "The learned potential PET-MAD began 32 scans, and refined the lowest, which it also tried at 24 other places. Another learned potential climbed from 32 copies of the lowest tops. DFT tried 2 of the lowest paths, and a lower one may exist. Moves between sites and conformers are taken to be faster than the step. One calculator jumped between all these structures, which is the likely cause of any warning on its trajectory's energy.", "known_errors": ["Against 15 barriers of small molecules on Ru, Rh, Ir and NiAl, derived from measurements (three are those of functionals that match molecular beams, one of them RPBE), the mean absolute error was 0.41 eV (46% of the mean size) in rev-vdW-DF2, 0.50 (55%) in r²SCAN+rVV10, 0.35 (39%) in optB88-vdW and 0.16 (18%) in RPBE. On average rev-vdW-DF2 put the 7 from the gas 0.56 eV (77%) too low, the 5 splittings on the surface 0.29 eV (31%) too low and the 3 recombinations 0.28 eV (22%) too high. In rev-vdW-DF2, 29 differences between them of over 0.2 eV (0.87 on average) were 58% off, and 86% had the right sign. So rev-vdW-DF2 missed our pass mark (0.2 eV and 25%, with differences under 50% off and 85% right in sign). RPBE met it. Trends between faces are barely tested. No measured case had a halogen, a precursor or a large ligand, or was on Mo or a silicide.", "In all 26 whole reactions that were checked against tabulated enthalpies (of metal halides, carbonyls and RuO₄), all four methods put the way from the gaseous precursor to the film too far uphill, by a mean 1.6 to 1.9 eV a molecule (47% to 57% of the mean size). Their spread doesn't show this error, and how it's shared among the steps is unknown.", "A random 162 steps were searched again on PET-MAD alone, about three times as hard and from another seed. In rev-vdW-DF2 its top was over 0.1 eV lower (about 14% of a typical barrier) in 24, and that much higher in 11. Only 10 of the lower ones were converged saddles that lead to the products, and those were at most 0.5 eV lower.", "As a test of the program alone, VASP made r²SCAN+rVV10 single points on the same structures for 1099 steps of smaller fragments without spin. Its barriers differed from our DFT code's by a mean 0.004 eV (0.6% of their mean size), and by at most 0.03."], "outcome": "The top is a saddle that was converged on DFT's forces, with a negative curvature along its mode. DFT relaxations from its two sides gave the structures before and after it. Those could stop at 0.05 eV/Å, so either may be a shelf and no true minimum.", "top_above_the_reactants_eV": {"rev-vdW-DF2": 0.77, "r²SCAN+rVV10": 0.72, "optB88-vdW": 0.78, "RPBE": 0.64, "range": "0.14 eV, 19% of their mean size (0.06 eV without RPBE)"}, "top_above_the_free_molecule_eV": {"rev-vdW-DF2": -3.37, "r²SCAN+rVV10": -3.76, "optB88-vdW": -3.19, "RPBE": -0.8, "range": "2.96 eV, 106% of their mean size (0.57 eV without RPBE)", "signs": "agree"}, "reaction_energy_eV": {"rev-vdW-DF2": 0.17, "r²SCAN+rVV10": 0.11, "optB88-vdW": 0.26, "RPBE": 0.0, "range": "0.26 eV, 193% of their mean size (0.15 eV without RPBE)", "signs": "too near zero to tell"}, "rates": {"about": "By transition-state theory, at kT/h over the highest in free energy of the top and the two sides, with no tunnelling, diffusion or count of equivalent paths. Where two fragments meet, a constant is per site, and is to be multiplied by both coverages. The adsorbate's atoms vibrate harmonically on a rigid slab, with imaginary modes and those under 50 cm⁻¹ raised to that, which understates the entropy of what is loosely bound.", "°C": [200, 300, 400], "forward": {"rev-vdW-DF2_zero_point_change_to_the_top_eV": -0.07, "rev-vdW-DF2_prefactor_over_the_top_at_300_°C_per_s": "8.4e+13", "log10_rate_constant_per_s": {"rev-vdW-DF2": [6.3, 7.7, 8.7], "r²SCAN+rVV10": [6.8, 8.1, 9.1], "optB88-vdW": [6.3, 7.7, 8.7], "RPBE": [7.7, 8.8, 9.7], "range": [1.4, 1.1, 1.0], "range_without_RPBE": [0.5, 0.4, 0.4]}}, "backward": {"rev-vdW-DF2_zero_point_change_to_the_top_eV": 0.06, "rev-vdW-DF2_prefactor_over_the_top_at_300_°C_per_s": "1.3e+13", "log10_rate_constant_per_s": {"rev-vdW-DF2": [6.0, 7.3, 8.2], "r²SCAN+rVV10": [5.9, 7.2, 8.1], "optB88-vdW": [6.9, 8.0, 8.8], "RPBE": [5.5, 6.9, 7.9], "range": [1.4, 1.1, 0.9], "range_without_RPBE": [1.0, 0.8, 0.7]}}, "from_the_gas": {"about": "Of an ideal gas that is trapped at every collision, and then either leaves or takes this step, on 15 sites a nm².", "collisions_per_site_and_s_at_10_Pa": [6000.0, 5500.0, 5000.0], "log10_chance_per_collision": {"rev-vdW-DF2": [0.0, 0.0, 0.0], "r²SCAN+rVV10": [0.0, 0.0, 0.0], "optB88-vdW": [0.0, 0.0, 0.0], "RPBE": [-0.2, -1.2, -2.2], "range": [0.2, 1.2, 2.2], "range_without_RPBE": [0.0, 0.0, 0.0]}}}, "in_rev-vdW-DF2": {"apart": {"Al(N(CH3)2)2(Cp)*": "Al to 1 Al and 2 Ru; N to 1 Ru (×2); C to 1 Ru (×4)", "Al(N(CH3)2)2*": "Al to 1 Al and 2 Ru; N to 1 Ru", "(Cp)*": "C to 1 Al and 1 Ru (×2); C to 1 Ru (×3)"}, "along_the_path": {"before": {"eV_against_the_top_on_the_structures_mesh": -0.77, "parting_Al1–C20_Å": 2.05, "bonded": "Al to 1 Al and 2 Ru; N to 1 Ru (×2); C to 1 Ru (×4)"}, "top": {"eV_against_the_top_on_the_structures_mesh": 0.0, "parting_Al1–C20_Å": 2.85, "bonded": "Al to 2 Al and 2 Ru; N to 1 Ru (×2); C to 1 Ru (×2); C to 1 Al and 1 Ru (×2)"}, "after": {"eV_against_the_top_on_the_structures_mesh": -0.2, "parting_Al1–C20_Å": 3.38, "bonded": "Al to 2 Al and 2 Ru; N to 1 Ru (×2); C to 1 Ru (×3); C to 1 Al and 1 Ru (×2)"}}, "at_the_top": {"bonds_to_the_slab_Å": {"Al1–Ru(s)": [2.44, 2.44], "Al1–Al(s)": [2.66, 3.14], "N6–Ru(s)": [2.4], "N15–Ru(s)": [2.4], "C22–Ru(s)": [2.24], "C24–Ru(s)": [2.29], "C24–Al(s)": [2.44], "C26–Ru(s)": [2.29], "C26–Al(s)": [2.45], "C28–Ru(s)": [2.24]}, "own_bonds_Å": {"Al1–N6": 1.86, "C2–N6": 1.47, "N6–C7": 1.47, "Al1–N15": 1.86, "C11–N15": 1.47, "N15–C16": 1.47, "C20–C22": 1.45, "C22–C24": 1.44, "C24–C26": 1.5, "C20–C28": 1.45, "C26–C28": 1.45}, "bader_charge_e": -0.26, "bader_charges_e": {"Al1": 1.86, "C2": 0.31, "N6": -1.31, "C7": 0.33, "C11": 0.33, "N15": -1.31, "C16": 0.31, "C20": -0.19, "C22": -0.1, "C24": -0.25, "C26": -0.25, "C28": -0.1}, "work_function_eV": {"clean": 4.91, "with_it": 3.92}, "d_band_centre_of_the_bonded_atoms_when_clean_eV": -0.83, "largest_move_of_a_slab_atom_Å": 0.21, "wavenumbers_cm-1": "166i 74 82 95 103 129 130 133 142 161 166 180 216 224 246 259 281 288 294 303 307 348 383 389 405 514 535 548 593 630 706 729 740 784 861 861 920 929 929 933 985 1018 1020 1021 1040 1071 1073 1113 1117 1122 1123 1213 1215 1220 1247 1278 1332 1335 1383 1385 1406 1408 1409 1419 1427 1430 1431 1434 1446 1452 2863 2864 2870 2875 2913 2914 2923 2926 2946 2984 2993 3040 3041 3044 3053 3110 3112", "structure_Å": "Al1 0.00 0.00 1.93; C2 2.57 -0.46 3.13; H3 2.42 -1.45 2.69; H4 2.42 -0.52 4.22; H5 3.63 -0.19 2.95; N6 1.68 0.54 2.53; C7 1.97 1.84 3.14; H8 3.01 2.15 2.91; H9 1.31 2.62 2.75; H10 1.86 1.80 4.24; C11 -2.39 -1.25 3.14; H12 -3.03 -2.12 2.91; H13 -2.90 -0.36 2.75; H14 -2.31 -1.16 4.24; N15 -1.07 -1.40 2.53; C16 -0.42 -2.58 3.12; H17 -0.31 -2.46 4.22; H18 0.57 -2.77 2.68; H19 -1.03 -3.49 2.95; C20 -1.63 2.26 2.53; H21 -1.14 1.56 3.23; C22 -3.06 2.25 2.32; H23 -3.73 1.53 2.79; C24 -3.47 3.60 2.01; H25 -4.42 4.00 2.37; C26 -2.24 4.46 2.01; H27 -2.28 5.49 2.38; C28 -1.12 3.60 2.32; H29 -0.21 3.97 2.79; Al(s) -1.01 1.43 -0.07; Al(s) 1.40 -1.98 -0.06; Ru(s) -1.10 -1.24 0.14; Ru(s) 1.54 0.62 0.14; Ru(s) -3.48 2.31 0.12; Al(s) -3.47 4.90 -0.06; Ru(s) -1.01 4.05 0.13"}}, "notes": ["Whatever has over nine atoms other than H is in a wider cell than the rest. Each energy is taken against its own cell's clean slab.", "No barrier was sought between the gas and its adsorbed state."], "doubts": ["Some of these results are doubtful; see the notes after them."], "notes_on_the_results": {"doubts": ["Al(N(CH3)2)2(Cp)* has a ring that lies on the slab, and holds its Al by only one carbon, so it's well on the way to splitting."]}, "run_times": ["a search for a fragment's poses with the learned potential PET-MAD (141 atoms): 1,607 s on 16 vCPUs (AMD EPYC).", "a search for a step's saddles with the learned potential PET-MAD (141 atoms): 2,316 s on 16 vCPUs (AMD EPYC).", "rev-vdW-DF2 search for a saddle and its ends in our DFT code, with the learned potential PET-MAD choosing the steps, 2 runs (141 atoms): 598 to 3,396 s each on 16 vCPUs (AMD EPYC, Intel Xeon).", "rev-vdW-DF2 relaxation of a slab in our DFT code (112 atoms): 59 s on 16 vCPUs (Intel Xeon).", "rev-vdW-DF2 single point on a slab in our DFT code, with a search for lower electronic states, 3 runs (112 to 141 atoms): 43 to 1,091 s each on 16 vCPUs (AMD EPYC, Intel Xeon).", "r²SCAN+rVV10 single point on a slab in our DFT code, with a search for lower electronic states, 2 runs (112 to 141 atoms): 177 to 285 s each on 16 vCPUs (AMD EPYC).", "optB88-vdW single point on a slab in our DFT code, with a search for lower electronic states, 2 runs (112 to 141 atoms): 97 to 302 s each on 16 vCPUs (AMD EPYC, Intel Xeon).", "RPBE single point on a slab in our DFT code, with a search for lower electronic states, 2 runs (112 to 141 atoms): 55 to 69 s each on 16 vCPUs (AMD EPYC).", "searches for saddles and their ends with a learned potential, and not DFT (141 atoms): 19 s on one shared H100.", "rev-vdW-DF2 force constants of an adsorbate by finite differences in our DFT code, 5 runs (141 atoms): 794 to 3,270 s each on 16 vCPUs (AMD EPYC, Intel Xeon)."]}